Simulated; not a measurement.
{"formula": "Sn2TeSe6", "space_group": "C2/m", "property": "point defect", "of": {"defect": "Fe on Sn's site"}, "method": {"name": "r²SCAN+rVV10 supercell at one k-point, searched from several starting structures in PBEsol, corrected for its size, and set against HSE06's band edges", "program": "VASP 6.6.1, with our DFT code for the band edges and the permittivity, and pydefect 0.10.1 for the correction", "known_error": "Twenty-nine levels of Ti to Cu, nearly all in tetrahedral semiconductors, were 0.2 eV from measured ones on average, but both in gaps of over 3.5 eV were 0.8 too high; formation energies were 0.5 eV off for Schottky and Frenkel pairs, nearly all in halides, and a like calculation of neutral oxygen vacancies was 0.8 eV off."}, "notes": ["Charges from +2 to −4 were calculated, in a supercell of 54 atoms whose images lie 11.6 Å apart. There, at one mean-value k-point, away from Γ, VASP relaxed 34 defect structures with PBEsol, and then, with r²SCAN+rVV10, the best at each charge that the defect held. A relaxation stops, often at its first step in the second functional, once it is predicted to gain under 4 meV more in the first or 8 meV in the second, and that gain is counted. One that runs out of steps may have up to 50 meV left. The size correction (after Kumagai and Oba) uses a static permittivity of 9 to 66 by axis.", "Only the nearest neighbours are listed, so longer bonds may be left out."], "caution": "Some of these results are doubtful; see the notes after them.", "values": {"host_band_gap_eV": 0.59, "stable_charges": [0, -1], "further_charges_may_be_stable": true, "transition_levels": [{"charges": "0/-1", "above_valence_band_eV": 0.3, "below_conduction_band_eV": 0.29}], "formation_energy_with_fermi_level_at_valence_band_top_eV": {"+1": 0.85, "0": 0.69, "-1": 0.99, "-2": 1.69}, "formation_energy_with_fermi_level_in_mid_gap_eV": 0.69, "growth_for_these_energies": {"favours_the_defect": "most", "chemical_potentials_from_elements_at_0_K_eV": {"Fe": -1.02, "Sn": -1.33}, "in_equilibrium_with": ["the phases into which the crystal would decompose, in its place", "solid SnSe₂ from the Materials Project", "solid FeSe₂ from the Materials Project"]}, "unpaired_electrons": {"0": 2, "-1": 1}, "capture_of_a_carrier": {"charge_before": -1, "captures": "hole", "zero_phonon_line_eV": 0.3, "relaxation_energy_eV": 0.15, "mean_phonon_energy_meV": null, "huang_rhys_factor": null, "classical_barrier_to_nonradiative_capture_eV": null, "emission_peak_if_radiative_eV": null, "emission_width_at_300_K_eV": null}}, "structure": {"cell": {"a": 16.674, "b": 3.864, "c": 7.734, "beta": 103.06}, "sites": [["Sn", "4i", 0.3327, 0, 0.6649], ["Te", "2a", 0, 0, 0], ["Se", "4i", 0.1725, 0, 0.0898], ["Se", "4i", 0.166, 0, 0.5824], ["Se", "4i", 0.5002, 0, 0.7376]], "relaxed_in": "r²SCAN+rVV10", "starting_structure": "a calculated one from the Alexandria database"}, "ground_state": {"method": "r²SCAN+rVV10", "program": "our DFT code", "energy_above_hull_meV_per_atom": 8, "magnetic_order": "none"}, "notes_on_the_results": {"notes": ["Aligned by the mean electrostatic potential, HSE06's valence-band top lies 0.12 eV below r²SCAN+rVV10's, and its conduction-band bottom 0.16 eV above r²SCAN+rVV10's, whose gap is 0.31 eV with the supercell's settings. These values leave out spin–orbit coupling, which hardly changes the ground state's gap. Unless it is said below, a deep level stays put while those edges move, so its depth changes by that edge's shift.", "No positive state was found to be stable in the gap (though the crossing (+1/0) lies only 0.17 eV inside the valence band).", "At a charge of −1, with one unpaired electron and 81% of the atoms' spin on one Fe, it has 6 Se at 2.48 Å, where Sn had 6 Se at 2.72 Å. At a charge of 0, with two unpaired electrons and 82% of the atoms' spin on one Fe, it has 6 Se at 2.43 to 2.52 Å, where Sn had 6 Se at 2.72 Å.", "These energies put the crystal 8 meV per atom above its competing phases of other formulas, which is within the functional's error, so it is taken as level with them, which narrows the chemical potentials' range or fixes them.", "At a charge of −1 the defect can capture a hole from the valence-band top, which frees 0.30 eV. The atoms then move, by 1.7 amu^½ Å in mass-weighted distance, and give 0.15 eV to phonons, so the emission peaks at 0.15 eV. Of that relaxation, 0.11 eV is the correction for the cell's size, mostly for the ions' polarisation beyond it. The motion and its forces are only those within the cell. They relax too little within the cell for the phonons' energy to be told from noise, but by a classical estimate the band is 0.21 eV wide at half its height at 300 K. As it came, that energy is 19 meV, for a Huang–Rhys factor of 8.3, which is only for information. The two states' parabolas cross 0.03 eV up, which is the classical barrier to capture without light. Any error in HSE06's gap passes into these energies. This isn't the light of a transition within Fe's own d or f shells, which wasn't calculated. With so little relaxation the barrier can't be told from noise either. By these energies so much of what the capture frees goes to phonons that it would hardly give light, so its peak and width are only for information. In our tests in GaN, this method's emission peaks were 0.15 to 0.9 eV too low.", "Where Fe has a partly filled d or f shell, its levels are less sure, since r²SCAN misplaces such a shell. At a charge of +2 a state with two unpaired electrons lay lowest in PBEsol, but had some of its charge in a band. So the one that was kept, with no unpaired electrons, may be an excited state, and that charge more stable than it seems.", "With the Fermi level at the valence-band top, the formation energy is 1.83 eV at a charge of +2. By these runs that charge is never stable, and in a larger cell the defect may not keep it.", "The remaining notes are on the crystal's structure and ground state.", "In r²SCAN+rVV10, a gap as narrow as this crystal's is often half the real one, or less."]}, "run_times": {"this_property": ["Our DFT code, r²SCAN single point, 2 runs (9 atoms): 8 s (36 k-points) and 15 s (160 k-points) on 4 vCPUs (AMD EPYC).", "Our DFT code, r²SCAN single point with band energies (9 atoms, 96 k-points, bands at 170 k-points): 19 s on 16 vCPUs (AMD EPYC).", "Our DFT code, r²SCAN single point with band energies (9 atoms, 96 k-points, bands at 53 k-points): 19 s on 4 vCPUs (AMD EPYC).", "Our DFT code, HSE06 single point with band energies (9 atoms, 80 k-points, bands at 6 k-points): 4.0 min on 16 vCPUs (Intel Xeon).", "Our DFT code, r²SCAN single point with band energies (9 atoms, 96 k-points, bands at 4 k-points): 20 s on 4 vCPUs (Intel Xeon).", "Our DFT code, r²SCAN DFPT Γ-point phonons, permittivity and Born charges with their ground state (9 atoms, 96 k-points, 288-point k-mesh for the density and further k-points of its own for the field's response): 4.3 min on 16 vCPUs (Intel Xeon).", "pydefect, finite-size charge corrections, 43 runs: 2 to 4 s each on 4 vCPUs, summing to 1.9 min.", "Its runs, timed or not, include those on the perfect crystal, and any on an element, but not those behind its hull of competing phases."]}}